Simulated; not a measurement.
{"formula": "Y0.25Ca0.75PtGe2", "space_group": "Immm", "property": "random alloy", "of": {"alloy": "Y1-xCaxPtGe2", "x": 0.75}, "method": {"name": "r²SCAN on a special quasirandom cell of 64 atoms, at 0 K and without the entropy of mixing", "program": "The DFT code, and icet 4.0 for the arrangement", "known_error": "We have no test on such alloys, and in our tests on eight alloys of two metals, the mixing energy missed the measured or fitted one by 17 meV per atom on average, and by 48 in Cu–Au."}, "notes": ["Neither end member was found to have moments, and the cell was calculated without spin.", "The cell holds only 4 Y atoms, so it is a rough stand-in for a random alloy.", "Y is spread evenly over 2 kinds of site, though real atoms may prefer one.", "The formation energy is relative to fcc Ca, hcp Y (ferromagnetic in r²SCAN, unlike the real metal; the moments lower that metal by about 40 meV per Y atom), fcc Pt and diamond Ge."], "values": {"mixing_energy_meV_per_atom": -1.9, "interaction_parameter_eV_per_shared_site": -0.041, "formation_energy_eV_per_atom": -0.827, "density_g_per_cm3": 8.32, "volume_Å3_per_atom": 19.59, "volume_above_vegards_law_percent": 0.0}, "structure": {"cell": {"a": 4.388, "b": 8.822, "c": 16.194}, "sites": [[{"Y": 0.25, "Ca": 0.75}, "4g", 0, 0.2412, 0], [{"Y": 0.25, "Ca": 0.75}, "4i", 0, 0, 0.2021], ["Pt", "8l", 0, 0.2491, 0.3516], ["Ge", "4i", 0, 0, 0.424], ["Ge", "4j", 0.5, 0, 0.0749], ["Ge", "8l", 0, 0.3505, 0.1983]], "relaxed_in": "r²SCAN", "starting_structure": "one between the relaxed YPtGe2 and CaPtGe2, both begun in the structure of YPtGe2, which is a calculated one from the Materials Project"}, "ground_state": {"method": "r²SCAN", "program": "dft", "energy_above_hull_meV_per_atom": 0}, "notes_on_the_results": {"notes": ["By a learned potential, YPtGe2 would distort in this structure and gain 4 meV per atom. Its energy and volume leave that out, while the alloy's cell was free to distort, so the mixing energy may be too low, and the departure from Vegard's law may be the distortion's.", "The mixing energy takes the end members on the cell's own k-points, and would be −1.6 meV per atom with them on their usual meshes. In our tests on small cells of metals, the k-points left errors of up to 4 meV per atom in the mixing energy.", "The structure is the supercell's average, in YPtGe2's symmetry, and the atoms lie up to 0.13 Å from its sites. A learned potential took the relaxation's first steps, and DFT finished it."]}, "run_times": {"this_property": ["r²SCAN single point, 2 runs (16 atoms): 16 s (135 k-points, light settings) and 19 s (40 k-points, spin-polarised) on 4 vCPUs (AMD EPYC).", "r²SCAN single point, 3 runs (16 atoms): from 10 s (135 k-points, spin-polarised, light settings) to 13 s (288 k-points) on 16 vCPUs (AMD EPYC), summing to 35 s.", "r²SCAN relaxation, 2 runs (16 atoms): 22 s (135 k-points, 7 steps) and 27 s (288 k-points, 5 steps) on 16 vCPUs (AMD EPYC).", "r²SCAN single point with band energies (16 atoms, 135 k-points, bands at 123 k-points): 16 s on 16 vCPUs (AMD EPYC).", "r²SCAN single point with density of states (16 atoms, 80 k-points, 640-point k-mesh for the density of states): 12 s on 16 vCPUs (AMD EPYC).", "r²SCAN+SOC single point with density of states (16 atoms, 80 k-points, 640-point k-mesh for the density of states): 68 s on 16 vCPUs (AMD EPYC).", "The learned potential PET-MAD, first guess at the structure, which DFT may not use (16 atoms): 13 s on 4 vCPUs (AMD EPYC).", "r²SCAN single point, 2 runs (16 atoms): 18 s (120 k-points, light settings) and 26 s (45 k-points, spin-polarised) on 4 vCPUs (AMD EPYC).", "r²SCAN single point, 5 runs: from 14 s (16 atoms, 288 k-points) to 5.0 min (64 atoms, 90 k-points) on 16 vCPUs (AMD EPYC), summing to 6.7 min.", "r²SCAN relaxation, 3 runs: from 15 s (16 atoms, 135 k-points, 5 steps) to 6.2 min (64 atoms, 36 k-points, 8 steps) on 16 vCPUs (AMD EPYC), summing to 6.7 min.", "r²SCAN single point with band energies (16 atoms, 135 k-points, bands at 123 k-points): 22 s on 16 vCPUs (AMD EPYC).", "The learned potential PET-MAD, relaxations of the shaken end members, with the choice of their supercell (64 atoms): 55 s on 4 vCPUs (AMD EPYC).", "icet and the learned potential PET-MAD, search for a special quasirandom structure, and its relaxation to start DFT from (64 atoms): 60 s on 4 vCPUs (AMD EPYC).", "Together these used 4.7 vCPU-hours.", "Of these, the runs added for a random alloy's supercell (methods run: r²SCAN, a learned potential) used 4.4 vCPU-hours.", "A calculation may also rest on runs that weren't added for it.", "Its runs, timed or not, include those on its pure end members."]}}